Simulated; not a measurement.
{"formula": "Li3N", "space_group": "P6/mmm", "property": "how the gap and the moments change with volume and pressure", "method": {"name": "a calculation under pressure, starting from the crystal as relaxed in r²SCAN", "program": "our DFT code", "run_in": "r²SCAN", "as_run": ["Our DFT code calculated the response to pressure, in r²SCAN."], "in_general": "The crystal is held at 2% less and more volume, or 1% if its gap is narrow, with its shape and atoms relaxed, in the ground state's own method and magnetic order. The gap is that method's own, and not a hybrid's. No slope counts where the two sides differ widely, as when another band edge or spin state takes over. Our DFT code or VASP gives each cell's forces, stress, moments and levels. Our DFT code relaxes the atoms, and our own scripts do so for VASP, whose stress they correct for its cutoff. They also choose the cells and take differences."}, "structure": {"cell": {"a": 3.61, "c": 3.856}, "sites": [["Li", "1a", 0, 0, 0], ["Li", "2d", "1/3", "2/3", 0.5], ["N", "1b", 0, 0, 0.5]], "relaxed_in": "r²SCAN", "starting_structure": "a measured one from the Crystallography Open Database"}, "values": {"gap's_slope_with_the_logarithm_of_the_volume_in_eV": -2.87, "gap's_slope_with_pressure_in_meV_per_GPa": 51.1, "least_direct_gap's_slope_with_the_logarithm_of_the_volume_in_eV": -3.12, "growth_of_the_moments_for_1%_more_volume_in_%": null, "bulk_modulus_under_hydrostatic_pressure_in_GPa": 56}, "notes_on_the_results": {"notes": ["Our DFT code calculated the response to pressure, in r²SCAN.", "Under pressure: with 2% less and more volume (steps of 0.02 in ln V), and the shape and atoms relaxed, the pressure changes by +1.17 and −1.08 GPa, which is a bulk modulus of 56.3 GPa. Each 1% of volume changes a by 0.33% and c by 0.34%.", "The r²SCAN gap changes by +58 meV when squeezed and by −57 meV when stretched, so dE/d ln V is −2.87 eV and dE/dP is 51.1 meV per GPa.", "The least direct gap changes by +63 meV when squeezed and by −62 meV when stretched, so its dE/d ln V is −3.12 eV and its dE/dP is 55.5 meV per GPa."]}, "run_times": {"this_calculation": ["Our DFT code, r²SCAN relaxation in a fixed cell, 5 runs (4 atoms, 10×10×10 k-mesh, 1 step): 2 to 6 s each on 4 vCPUs (AMD EPYC), summing to 21 s.", "Our DFT code, r²SCAN single point with band energies, 3 runs (4 atoms, 294 k-points, bands at 58 k-points): 1 to 3 s each on 4 vCPUs (AMD EPYC), summing to 5 s.", "Together these used 1.7 vCPU-minutes."]}}